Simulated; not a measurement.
{"formula": "CoAs2", "space_group": "Pbca", "property": "relaxed structure and formation energy", "method": {"name": "r²SCAN", "program": "dft", "known_error": "On compounds other than oxides and halides in our tests, it missed measured formation enthalpies by 0.06 eV per atom and volumes by 1.6% on average. Its competing phases and elements may have used any of our builds. Put on one zero, their energies agreed within 0.13 meV per atom in nine of ten, but about one magnetic run in fifty ended in another state."}, "notes": ["A learned potential took the relaxation's first steps, and DFT finished it. No distortion of lower symmetry was looked for, except any that an order of spins or orbitals brings, so the crystal may be unstable against one.", "The hull is built from a list of measured and predicted phases of these elements, in the same method. Most of those were relaxed by a learned potential and then loosely by DFT, which in a few left the potential's cell as it was.", "In our tests the cohesive energies of 22 transition metals missed by 0.4 eV per atom on average, and a compound carries its elements' errors in proportion.", "A label such as As1 counts that element's sites, in the structure's order.", "r²SCAN puts the magnetic metals Cr, Fe and Co too low in energy beside many of their compounds, so one that has been made can seem unstable, most of all where that element is among its competing phases. In our tests, the formation energies of CoSb, Co₂P, Zr₂Co, HfCo₂, FeGe, FeSi and Cr₃Si lay about 0.1 to 0.2 eV per atom above measured ones, but those of Pt's alloys with Cr or Fe (CrPt₃, FePt, FePt₃ and Fe₃Pt) lay about as far below."], "caution": "Some of these results are doubtful; see the notes after them.", "values": {"formation_energy_eV_per_atom": -0.242, "energy_above_hull_meV_per_atom": 35, "cohesive_energy_eV_per_atom": 3.73, "band_gap_eV": 0.58, "gap_is_direct": true, "least_direct_gap_eV": 0.58, "density_g_per_cm3": 7.59, "volume_Å3_per_atom": 15.23, "magnetic_order": "none", "dimensions_of_bonding": 3, "is_polar": false, "nearest_neighbours_Å": {"Co–As": 2.3}, "neighbours": {"Co": "6 As at 2.30 to 2.45 Å and 1 Co at 2.76 Å [CoAs₆ octahedron, angles 77 to 106°]", "As1": "3 Co (1 at 2.39, 1 at 2.43 and 1 at 2.45 Å) and 1 As at 2.45 Å", "As2": "3 Co (2 at 2.30 and 1 at 2.31 Å) and 1 As at 2.45 Å"}, "lowest_mixture_of_other_formulas": [{"formula": "CoAs3", "space_group": "Im-3", "share_of_atoms": 0.667, "formation_energy_eV_per_atom": -0.285, "structure_is_from": "the Materials Project"}, {"formula": "CoAs", "space_group": "Pnma", "share_of_atoms": 0.333, "formation_energy_eV_per_atom": -0.19, "structure_is_from": "the Materials Project"}], "energy_above_that_mixture_meV_per_atom": 11}, "measured": ["Measured on CoAs2 (P21/c): band gap 0.35 eV (thermal gap, approximate).", "Measured on CoAs2 (arsenopyrite, P21/c): density 7.49 g/cm³ (298 K).", "Measured on CoAs2 (deformed marcasite, P21/c): density 7.479 g/cm³ (299 K).", "Measured on CoAs2 (safflorite): density 7.477 g/cm³ (299 K).", "Measured on CoAs2 (marcasite, Pnnm): formation enthalpy -22 kcal/mol, or -0.318 eV/atom (298 K).", "Measured on CoAs2 (marcasite, Pnnm): formation enthalpy -22 kcal/mol (298 K).", "Measured on CoAs2 (P21/c): volume 15.42 Å³/atom (diffraction)."], "structure": {"cell": {"a": 5.855, "b": 5.884, "c": 10.613}, "sites": [["Co", "8c", 0.0032, 0.1138, 0.1138], ["As", "8c", 0.1255, 0.0082, 0.6769], ["As", "8c", 0.1414, 0.2433, 0.9242]], "relaxed_in": "r²SCAN", "before_relaxation": {"source": "a guess, made by putting other elements into another crystal's structure, and relaxing or resizing it with learned potentials", "space_group": "Pbca", "cell": {"a": 5.848, "b": 5.891, "c": 10.61}, "sites": [["Co", "8c", 0.0031, 0.1146, 0.1147], ["As", "8c", 0.1259, 0.0089, 0.6768], ["As", "8c", 0.1404, 0.2426, 0.9242]]}}, "notes_on_the_results": {"notes": ["With a gap as narrow as this crystal's, r²SCAN can put the wrong valley lowest, as it does in Ge.", "Through its 6 As, Co shares an edge with 1 Co, and corners with 10 Co (Co–As–Co 115 to 130°).", "The formation energy is relative to ferromagnetic fcc Co (lower in r²SCAN than its usual form) and black As (not its usual form).", "The crystal lies 35 meV per atom above another structure of this formula, a measured one (COD 9009908) in space group P2_1/c. That structure has a formation energy of −0.277 eV per atom and 15.3 Å³ per atom, and is listed with 12 atoms in its primitive cell. On its own mesh of k-points, that structure's gap is 0.4 eV in r²SCAN (a full calculation, which looks between those k-points, may find it up to 1 eV narrower, or closed).", "The relaxed crystal is itself among the listed phases, one built by analogy with a form of NiAs₂.", "No moments survive from a start with parallel spins.", "The band gap is direct, at Γ.", "At its size, the gap in r²SCAN is typically 20 to 40% too narrow, by our tests, and can be under half the real one."]}, "run_times": {"relaxation_and_ground_state": ["The learned potential PET-OMat, first guess at the structure, which DFT may not use (24 atoms): 11 s on 4 vCPUs (AMD EPYC).", "r²SCAN single point, 2 runs (24 atoms): 26 s (36 k-points, spin-polarised) and 29 s (100 k-points) on 4 vCPUs (AMD EPYC).", "r²SCAN single point (24 atoms, 128 k-points): 12 s on 16 vCPUs (AMD EPYC).", "r²SCAN relaxation (24 atoms, 75 k-points, 7 steps): 13 s on 16 vCPUs (AMD EPYC).", "r²SCAN single point with band energies, 3 runs (24 atoms, 64 k-points): from 8 s (bands at 22 k-points) to 25 s (bands at 92 k-points) on 16 vCPUs, summing to 56 s.", "Together these used 26 vCPU-minutes."]}}